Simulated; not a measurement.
{"formula": "NbFePt4", "space_group": "C2/m", "property": "relaxed structure and formation energy", "method": {"name": "r²SCAN", "program": "our DFT code", "known_error": "On magnetic metals in our tests, it missed measured formation enthalpies by 0.08 eV per atom and volumes by 2% on average. Its competing phases and elements may have used any of our builds. Put on one zero, their energies agreed within 0.13 meV per atom in nine of ten, but about one magnetic run in fifty ended in another state."}, "notes": ["A learned potential took the relaxation's first steps, and DFT finished it. No distortion of lower symmetry was looked for, except any that an order of spins or orbitals brings, so the crystal may be unstable against one.", "The values with spin–orbit coupling rest on a further run, with no atom moved and the spins started along c. All the others leave it out. In our tests on six compounds, our DFT code and VASP differed by 0.01 eV per atom on average in the coupling's effect on the formation energy.", "The hull is built from a list of measured and predicted phases of these elements, in the same method. Most of those were relaxed by a learned potential and then loosely by DFT, which in a few left the potential's cell as it was.", "In our tests the cohesive energies of 22 transition metals missed by 0.4 eV per atom on average, and a compound carries its elements' errors in proportion.", "The states at the Fermi level are averaged over about 0.1 eV.", "A label such as Pt1 counts that element's sites, in the structure's order.", "The formation energy is relative to bcc Nb, ferromagnetic bcc Fe and fcc Pt.", "Our list of phases has no other structure of this formula, so none was compared.", "r²SCAN puts the magnetic metals Cr, Fe and Co too low in energy beside many of their compounds, so one that has been made can seem unstable, most of all where that element is among its competing phases. In our tests, the formation energies of CoSb, Co₂P, Zr₂Co, HfCo₂, FeGe, FeSi and Cr₃Si lay about 0.1 to 0.2 eV per atom above measured ones, but those of Pt's alloys with Cr or Fe (CrPt₃, FePt, FePt₃ and Fe₃Pt) lay about as far below.", "r²SCAN can give a metal moments that are too large, or that the real one lacks, and can choose the wrong order."], "caution": "Some of these results are doubtful; see the notes after them.", "values": {"formation_energy_eV_per_atom": -0.515, "energy_above_hull_meV_per_atom": 81, "cohesive_energy_eV_per_atom": 6.15, "band_gap_eV": 0.0, "states_at_fermi_level_per_eV_per_atom": 0.55, "unenhanced_sommerfeld_coefficient_mJ_per_K2_per_mol_of_atoms": 1.29, "density_g_per_cm3": 16.95, "volume_Å3_per_atom": 15.17, "magnetic_order": "ferromagnetic", "kind_of_order_is_decided_in_this_method": false, "net_moment_μB_per_formula_unit": 3.23, "formation_energy_with_spin_orbit_eV_per_atom": -0.495, "band_gap_with_spin_orbit_eV": 0.0, "states_at_fermi_level_with_spin_orbit_per_eV_per_atom": 0.57, "dimensions_of_bonding": 3, "is_polar": false, "nearest_neighbours_Å": {"Fe–Pt": 2.75, "Nb–Pt": 2.75, "Pt–Pt": 2.75}, "neighbours": {"Nb": "10 Pt (8 at 2.75 and 2 at 2.86 Å) and 2 Fe at 2.77 Å [cuboctahedron]", "Fe": "10 Pt (8 at 2.75 and 2 at 2.86 Å) and 2 Nb at 2.77 Å [cuboctahedron]", "Pt1": "7 Pt (1 at 2.75, 2 at 2.77 and 4 at 2.81 Å), 3 Nb (2 at 2.75 and 1 at 2.86 Å) and 2 Fe at 2.75 Å [cuboctahedron]", "Pt2": "3 Fe (2 at 2.75 and 1 at 2.86 Å), 2 Nb at 2.75 Å and 7 Pt (1 at 2.76, 2 at 2.77 and 4 at 2.81 Å) [cuboctahedron]"}, "lowest_mixture_of_other_formulas": [{"formula": "NbPt3", "space_group": "Pmmn", "share_of_atoms": 0.667, "formation_energy_eV_per_atom": -0.724, "structure_is_from": "the Materials Project"}, {"formula": "FePt", "space_group": "P4/mmm", "share_of_atoms": 0.333, "formation_energy_eV_per_atom": -0.341, "structure_is_from": "the Materials Project"}], "energy_above_that_mixture_meV_per_atom": 81}, "structure": {"cell": {"a": 4.769, "b": 8.467, "c": 4.769, "beta": 109.04}, "sites": [["Nb", "2a", 0, 0, 0], ["Fe", "2d", 0, 0.5, 0.5], ["Pt", "4g", 0, 0.3375, 0], ["Pt", "4h", 0, 0.1627, 0.5]], "relaxed_in": "r²SCAN", "before_relaxation": {"source": "a calculated one from the Alexandria database", "space_group": "C2/m", "cell": {"a": 4.809, "b": 8.495, "c": 4.811, "beta": 109.37}, "sites": [["Nb", "2a", 0, 0, 0], ["Fe", "2d", 0, 0.5, 0.5], ["Pt", "4g", 0, 0.3376, 0], ["Pt", "4h", 0, 0.1632, 0.5]]}}, "notes_on_the_results": {"notes": ["The magnetic order is undecided, since the lowest states are too close to rank with confidence."]}, "run_times": {"relaxation_and_ground_state": ["The learned potential PET-OMat, first guess at the structure, which DFT may not use (6 atoms): 8 s on 4 vCPUs (AMD EPYC).", "Our DFT code, r²SCAN single point, 3 runs (6 atoms): from 13 s (96 k-points, spin-polarised) to 22 s (8×8×8 k-mesh, spin-polarised, light settings) on 4 vCPUs (Intel Xeon), summing to 49 s.", "Our DFT code, r²SCAN single point, 11 runs (spin-polarised): from 14 s (12 atoms, 256 k-points, light settings) to 5.0 min (24 atoms, 320 k-points) on 16 vCPUs (Intel Xeon), summing to 13 min.", "Our DFT code, r²SCAN relaxation, 6 runs (spin-polarised): from 18 s (6 atoms, 972 k-points, 5 steps) to 6.8 min (24 atoms, 320 k-points, 4 steps) on 16 vCPUs, summing to 12 min.", "Our DFT code, r²SCAN single point with band energies (6 atoms, 1,280 k-points, bands at 654 k-points, spin-polarised): 96 s on 16 vCPUs (Intel Xeon).", "Our DFT code, r²SCAN single point with density of states (6 atoms, 6×6×6 k-mesh, 12×12×12 k-mesh for the density of states, spin-polarised): 9 s on 16 vCPUs (AMD EPYC).", "Our DFT code, r²SCAN+SOC single point with density of states (6 atoms, 6×6×6 k-mesh, 12×12×12 k-mesh for the density of states): 70 s on 16 vCPUs (Intel Xeon).", "Together these used 7.4 vCPU-hours."]}}